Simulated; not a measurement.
{"material": "amorphous Sb₂₈As₁₄Ge₅Se₅₃", "family": "selector and phase-change alloys", "design": {"base": "Se", "second": "Sb", "second_percent": 28, "third": "As", "third_percent": 14, "fourth": "Ge", "fourth_percent": 5}, "nominal_atomic_percent": {"As": 14.0, "Ge": 5.0, "Sb": 28.0, "Se": 53.0}, "method": "One cell of this glass, which learned potentials quenched from the melt and DFT then relaxed. One cell's values scatter about the glass's. The melts were cooled under a load, which was chosen to bring six trial glasses near their measured densities. So fast a quench leaves more disorder than a real glass has, and the composition may really crystallise or unmix. VASP then calculated the cells in r²SCAN+rVV10 at one k-point, without spin. A cell counts as relaxed if no force is over 0.15 eV/Å. A learned potential proposes how the ions follow a strain or a field, and directions in which it slides are pinned. That can leave one cell's modulus a fifth too high. The moduli are Voigt's averages, an upper bound. Neighbours are counted within 0.4 Å of the sum of their covalent radii but not across four-membered rings, and their means are over the atoms. The mean bond length averages each kind of bond's median. The formation energy is from the elements' crystals and molecules, whose runs had their own cutoff and k-meshes, with no correction. The electrons' responses are plain r²SCAN's. The spectrum is of independent electrons on a finer mesh, with the empty bands raised by HSE06's shift. Tauc's line is fitted where α is 100,000 to 400,000 per cm. The index is at 1550 nm, from that spectrum alone. The index leaves out the defects' absorption, below the Tauc gap or under 0.25 eV in r²SCAN. A nearly gapless cell's index can be a fifth from the others'.", "check_against_measurements": {"summary": "Against measurements on chalcogenide films and glasses, this method's mean error, and its root-mean-square error in a change, were: density 3% low and 4% (32 cases, and 1 with no value); Young's modulus 14% low and 20% (32 cases); index 7% high and 11% (18 cases); dielectric constant κ 4% high and 24% (8 cases, and 2 with no value); Tauc gap 22% low and 29% (27 cases). Over amorphous materials of all sorts, they were 1% high and 2% for 50 bond lengths, and 1% high and 13% for 53 coordination numbers. Between like materials the Tauc gap did no better than predicting no change. There were too few cases to judge dielectric constant κ. No formation energy or thermal conductivity was compared.", "properties": {"density": {"bar": "met", "least_change_taken_as_resolved": "10%"}, "Young's modulus": {"bar": "missed, with an error in a change of 20%, against a bar of 13% and 44% for predicting no change", "least_change_taken_as_resolved": "22%"}, "refractive index": {"bar": "missed, with an error in a change of 11%, against a bar of 3.5% and 22% for predicting no change", "least_change_taken_as_resolved": "13%"}, "mean bond length": {"bar": "missed, with an error in a change of 2.7% among films, against a bar of 2% and 22% for predicting no change", "least_change_taken_as_resolved": "4%"}, "mean coordination number": {"bar": "missed, with an error in a change of 13% (15% among films), against a bar of 10% and 69% for predicting no change", "least_change_taken_as_resolved": "17%"}}, "failed": {"Tauc gap, between like materials": "an error in a change of 29%, against a bar of 9% and 24% for predicting no change"}}, "atoms_in_the_cell": {"As": 14, "Ge": 5, "Sb": 28, "Se": 53}, "density_g_per_cm3": 4.978, "youngs_modulus_gpa": 15.015, "mean_coordination": 2.56, "mean_bond_length_angstrom": 2.577, "formation_energy_ev_per_atom": -0.123, "bulk_modulus_gpa": 16.058, "shear_modulus_gpa": 5.585, "failures": [], "structure_from_the_learned_potential": {"cubic_cell_side_angstrom": 14.454, "positions_angstrom": {"As": [[5.543, 5.18, 1.215], [7.451, 14.353, 13.869], [10.188, 4.99, 12.569], [1.133, 4.797, 3.233], [3.858, 4.725, 13.9], [9.241, 2.811, 11.771], [8.876, 12.819, 0.657], [1.185, 4.337, 11.9], [4.566, 5.97, 11.869], [4.279, 10.322, 6.523], [6.098, 2.562, 6.904], [7.562, 7.096, 13.073], [13.888, 5.837, 12.859], [5.507, 4.682, 5.765]], "Ge": [[7.639, 1.889, 5.149], [13.787, 9.247, 11.715], [10.81, 10.974, 10.837], [2.77, 6.902, 6.554], [2.659, 0.604, 12.697]], "Sb": [[12.15, 0.679, 3.866], [8.254, 9.711, 4.937], [11.393, 11.022, 7.591], [14.138, 10.008, 7.617], [10.788, 0.267, 0.539], [14.226, 4.134, 5.514], [8.319, 13.111, 3.307], [3.707, 9.587, 3.977], [7.379, 3.31, 0.621], [3.99, 1.291, 5.81], [1.866, 1.033, 9.092], [11.293, 2.253, 6.171], [3.924, 12.912, 1.205], [0.788, 12.304, 4.395], [12.329, 10.909, 3.079], [6.612, 10.47, 14.079], [5.852, 13.533, 9.356], [3.02, 8.604, 13.005], [10.02, 7.719, 1.519], [12.417, 2.411, 10.109], [1.222, 1.493, 2.026], [8.061, 5.6, 5.869], [7.272, 10.291, 9.066], [0.162, 12.89, 13.261], [8.962, 3.546, 9.159], [8.89, 14.174, 11.549], [5.679, 4.218, 10.196], [13.492, 7.327, 3.724]], "Se": [[8.607, 11.536, 11.56], [2.507, 12.857, 11.901], [6.351, 8.911, 11.982], [4.543, 5.698, 7.706], [8.585, 3.783, 4.023], [3.796, 13.847, 7.716], [2.929, 3.158, 3.217], [3.9, 1.076, 0.193], [7.599, 12.505, 7.722], [9.582, 4.692, 0.451], [12.017, 9.028, 5.026], [2.49, 6.566, 0.15], [12.797, 1.021, 7.867], [6.931, 3.005, 12.365], [6.589, 7.29, 0.799], [12.781, 13.259, 1.2], [4.145, 10.046, 0.498], [5.795, 12.776, 13.074], [11.332, 4.588, 9.153], [12.093, 5.29, 4.483], [0.203, 0.971, 4.454], [9.868, 10.319, 2.375], [0.368, 1.107, 13.091], [0.646, 9.436, 13.702], [7.732, 5.764, 9.671], [4.963, 11.166, 9.92], [12.023, 10.452, 12.79], [0.431, 10.576, 10.114], [3.598, 6.974, 4.354], [11.622, 12.762, 9.549], [1.371, 12.571, 1.118], [13.152, 7.083, 10.928], [14.202, 3.62, 1.646], [0.806, 12.297, 7.028], [11.69, 12.737, 4.885], [0.318, 3.557, 9.757], [12.349, 3.948, 12.891], [1.16, 9.683, 4.254], [3.328, 12.865, 3.958], [2.398, 6.108, 10.808], [11.285, 14.185, 12.49], [12.598, 7.765, 1.265], [6.298, 8.981, 6.799], [10.737, 9.128, 9.364], [7.695, 7.352, 3.955], [3.649, 1.813, 10.884], [2.401, 2.773, 7.267], [9.576, 8.373, 13.47], [0.483, 6.352, 6.831], [6.584, 0.631, 3.387], [6.587, 11.1, 3.468], [2.882, 8.915, 7.824], [9.256, 0.593, 6.291]]}}, "structure_relaxed_by_dft": {"cubic_cell_side_angstrom": 14.43, "positions_angstrom": {"As": [[5.566, 4.775, 1.282], [7.603, 14.348, 14.008], [10.269, 5.001, 12.625], [1.239, 4.495, 3.201], [3.853, 4.415, 13.894], [9.171, 2.888, 11.833], [9.23, 13.083, 0.902], [1.213, 4.224, 11.822], [4.719, 5.608, 11.863], [4.27, 10.38, 6.55], [5.832, 2.86, 6.71], [7.669, 6.858, 13.113], [13.956, 5.834, 12.788], [5.383, 4.965, 5.527]], "Ge": [[7.475, 2.141, 5.097], [13.897, 9.158, 11.618], [10.924, 10.95, 10.94], [2.594, 7.05, 6.24], [2.832, 0.578, 12.692]], "Sb": [[11.8, 0.629, 3.92], [8.245, 9.842, 4.856], [11.286, 11.206, 7.665], [14.022, 10.149, 7.573], [10.925, 0.746, 0.592], [14.103, 4.041, 5.427], [8.332, 13.363, 3.479], [3.675, 9.833, 3.917], [7.669, 3.103, 0.794], [3.771, 1.468, 5.597], [2.007, 0.773, 9.105], [11.112, 2.338, 6.193], [3.961, 12.882, 1.416], [0.645, 12.429, 4.425], [12.171, 10.675, 2.962], [6.724, 10.27, 14.184], [5.714, 13.371, 9.666], [3.272, 8.293, 12.922], [10.125, 7.51, 1.729], [12.366, 2.458, 10.005], [0.702, 1.042, 1.729], [7.896, 5.951, 5.909], [7.285, 10.187, 9.084], [0.375, 12.731, 13.15], [8.638, 3.506, 9.243], [8.956, 14.14, 11.633], [5.627, 4.044, 9.879], [13.662, 7.236, 3.689]], "Se": [[8.749, 11.486, 11.74], [2.711, 12.799, 11.861], [6.534, 8.718, 12.043], [4.078, 5.617, 7.429], [8.539, 4.021, 4.07], [3.915, 13.853, 7.846], [3.069, 2.923, 3.411], [3.95, 0.946, 0.319], [7.529, 12.538, 7.976], [9.787, 4.67, 0.549], [12.095, 8.973, 4.941], [2.594, 6.34, 0.17], [12.609, 0.991, 7.755], [6.978, 3.274, 12.624], [6.46, 6.904, 0.774], [13.041, 13.767, 1.178], [4.219, 9.906, 0.417], [5.962, 12.665, 13.378], [11.177, 4.486, 8.956], [12.088, 5.234, 4.186], [14.307, 1.079, 4.318], [9.693, 10.155, 2.368], [0.499, 0.996, 13.04], [0.903, 9.343, 13.512], [7.507, 5.823, 9.294], [4.989, 10.902, 10.08], [12.154, 10.282, 12.843], [0.418, 10.639, 10.047], [3.372, 7.216, 4.015], [11.683, 12.824, 9.694], [1.44, 12.326, 1.092], [13.286, 7.014, 10.784], [14.33, 3.529, 1.432], [0.683, 12.46, 7.042], [11.585, 12.6, 4.828], [0.267, 3.626, 9.673], [12.43, 3.939, 12.785], [1.107, 9.842, 4.205], [3.215, 12.966, 4.076], [2.517, 5.992, 10.82], [11.341, 14.27, 12.573], [12.669, 7.995, 1.294], [6.264, 8.975, 6.85], [10.841, 9.177, 9.361], [7.49, 7.589, 3.863], [3.669, 1.884, 10.889], [2.083, 2.58, 7.22], [9.536, 8.272, 13.743], [0.292, 6.424, 6.555], [6.504, 0.795, 3.304], [6.576, 11.373, 3.515], [2.698, 9.0, 7.641], [8.972, 0.783, 6.374]]}}, "run_times": ["melt and quench on a learned NEP in LAMMPS, and an anneal on PET-MAD-S 1.6, 6 runs (100 atoms): 874 to 1,175 s each on 4 vCPUs (AMD EPYC).", "r²SCAN+rVV10 relaxation in VASP, 6 runs (100 atoms): 441 to 1,930 s each on 16 vCPUs (AMD EPYC).", "r²SCAN response to a field in VASP, 4 runs (100 atoms): 1,146 to 3,400 s each on 16 vCPUs (AMD EPYC, Intel Xeon).", "r²SCAN+rVV10 force constants in VASP, 4 runs (100 atoms): 592 to 927 s each on 16 vCPUs (AMD EPYC).", "r²SCAN+rVV10 elastic constants in VASP, 6 runs (100 atoms): 591 to 1,546 s each on 16 vCPUs (AMD EPYC).", "HSE06 levels in VASP, 4 runs (100 atoms): 202 to 515 s each on 16 vCPUs (AMD EPYC, Intel Xeon).", "r²SCAN optical spectrum in VASP, 4 runs (100 atoms): 394 to 771 s each on 16 vCPUs (AMD EPYC, Intel Xeon)."]}